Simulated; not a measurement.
{"material": "perovskite BaSnO₃, as a (001) film at +2% biaxial strain", "wanted": "its permittivity, soft modes and gap, as a capacitor's dielectric", "series": ["perovskite BaMO₃, as a (001) film at +2% biaxial strain: M changes", "perovskite BaSnO₃, as a (001) film under biaxial strain: the strain changes", "perovskite BaSnO₃, as a (hkl) film at +2% biaxial strain: the film's plane changes", "perovskite ASnO₃, as a (001) film at +2% biaxial strain: A changes"], "method": "Plane-wave PAW DFT in VASP 6.6.1 (a patched build, r10), at 0 K and without spin, in a neutral periodic cell, Ba₄Sn₄O₁₂. It has a cutoff of 600 eV, mostly the GW potentials, a correction for Pulay stress, and 16 k-points, moved a quarter of a step off Γ. The learned potential PET-MAD searched for distortions from 34 shaken starts, in 2 orientations, and PBEsol relaxed its lowest minimum. Each functional relaxed the atoms and the lattice itself, and went on downhill wherever a vibration at Γ was unstable, alone or with a strain, whose stiffness was taken from the learned potential. So only distortions with this cell's period were tried. The film is a bulk cell with no surfaces, which can stretch and shear out of its plane. Its strain is counted from the stress-free cell's lattice in the same functional, made cubic at its own volume, and is positive in tension. Force constants are by central differences: along all 57 directions in PBEsol, and along the soft and polar ones (10 in r²SCAN+rVV10 and 12 in the LDA) in the others, with PBEsol's between the rest. Optical permittivities and Born charges are by perturbation theory, which VASP doesn't have for meta-GGAs. So each permittivity that is labelled r²SCAN+rVV10 has that functional's structure and forces, but PBEsol's optical part and Born charges on that structure. For fields of 1 MV/cm, the atoms are relaxed at fixed strain under the field's forces on their zero-field Born charges, with the symmetry that the field leaves. Gaps are on a finer mesh through Γ. A hybrid's is for the r²SCAN+rVV10 structure, as PBEsol's gap there plus the hybrid's change from it on a coarse mesh. The dielectric-dependent hybrid is PBE0 with its share of exact exchange set to 1 over PBEsol's mean optical permittivity there.", "definitions": "Permittivities are relative and at fixed strain, for one domain with classical ions at 0 K, and have no part from moving walls, hopping defects or carriers. a, b and c are the conventional axes of the ideal perovskite structure, as this cell deforms them. Where it shears them, values along a, b and c are along the three perpendicular directions that lie nearest to them. A mean is a third of the trace. A numerical range is for every force constant being 0.1 eV/Å² stiffer or softer, and a permittivity is given as over a value where a direction that carries a dipole is too flat to resolve. The permittivity between two fields is the change in electric displacement over the change in field, each applied to the relaxed cell. An axis's soft mode is the lowest transverse vibration that gives at least a tenth of the ions' permittivity along it, or else the one that gives most. Where several give about a tenth, a slight change in the forces can change which that is. Even with no strain, a film's plane can split equal vibrations, and so their share. A negative frequency is an imaginary one. A polar distortion is one that allows a polarisation which the ions on their ideal sites wouldn't, and may be only a dopant's off-centring. Shifts are from the nearest ideal sites, less the anions' mean shift. Their polarisation has no part from the electrons, and includes that of the atoms that move around a dopant or vacancy, which isn't ferroelectricity. Space groups hold within 0.012 Å, and coordinations are Hoppe's effective ones. A cell's framework is the bonds of the cations on Sn's sites, up to 1.3 times each one's mean length. The cell counts as its phase while it keeps most of the ideal framework's bonds, gains few others, and keeps roughly its shape, so it may be tilted, distorted, or rebuilt around a dopant.", "known_errors": ["Against measurements, where the first method is judged by marks that were set beforehand. In these checks alone, a cell with any polar distortion counts as having a 1/ε of 0, since none of the measured crystals is ferroelectric.", "1/ε of zirconates, hafnates, scandates and like perovskites at room temperature, in r²SCAN+rVV10, PBEsol and the LDA: 22 values are off by a mean 10%, 13% and 11%, or with signs −2.5%, −8% and −2.3% (mark 20%). That passes.", "1/ε between undoped oxides or their axes, in r²SCAN+rVV10, PBEsol and the LDA: 20 changes are off by 23%, 24% and 26% of their mean size (mark 50%); the sign is right in 20, 20 and 20 of 20 (mark 80%). That passes. Scored again afterwards, with each polar cell's own permittivity: 20 changes are off by 24%, 26% and 26% of their mean size; the sign is right in 20, 19 and 20 of 20.", "Anatase's soft mode under strain, with no measurement on strained rutile, in r²SCAN+rVV10, PBEsol and the LDA: 3 changes are off by 113%, 121% and 62% of their mean size (mark 50%); the sign is right in 3, 3 and 3 of 3 (mark 100%). That misses.", "The permittivity in a field has no check against measurements for such oxides.", "Undoped oxides' soft modes at room temperature, in r²SCAN+rVV10, PBEsol and the LDA: 11 values are off by a mean 17%, 27% and 15%, or with signs −14%, −27% and −9% (mark 15%). That misses.", "Lattice constants from rutile to RuO₂, IrO₂ and SnO₂, in r²SCAN+rVV10, PBEsol and the LDA: 6 changes are off by 10%, 17% and 16% of their mean size (mark 20%); the sign is right in 6, 6 and 6 of 6 (mark 100%). That passes.", "Undoped oxides' lattice constants at room temperature, in r²SCAN+rVV10, PBEsol and the LDA: 12 values are off by a mean 0.2%, 0.3% and 1.2%, or with signs −0.2%, −0.3% and −1.2% (mark 0.5%). That passes.", "Undoped oxides' optical permittivity, which for the first method is PBEsol's on its structure, in r²SCAN+rVV10, PBEsol and the LDA: 7 values are off by a mean 15%, 16% and 15%, or with signs 15%, 16% and 15% (mark 10%). That misses.", "Undoped oxides' gaps, mostly optical ones, in HSE06, the dielectric-dependent hybrid, r²SCAN+rVV10, PBEsol and the LDA: 18 values are off by a mean 8%, 6%, 29%, 42% and 40%, or with signs −2.6%, 3.0%, −29%, −42% and −40% (mark 10%); 11 changes are off by 38%, 20%, 38%, 48% and 43% of their mean size (mark 50%); the sign is right in 10, 11, 10, 9 and 10 of 11 (mark 80%). That passes.", "A ferroelectric cell's permittivity is that of one frozen domain. So a dopant or strain that makes it more polar can lower it here, and yet raise it at room temperature, by bringing the Curie point nearer. No such permittivity has a check against measurements.", "A finer k-mesh moved a soft mode's force constant by up to 0.1 eV/Å² in rutile, anatase and SrTiO₃, which is about 3% of a permittivity of 100, and 30% of one of 1,000. Equivalent axes can differ by as much. Four cases were repeated whole on finer meshes, which moved their gaps by under 1%.", "In the first 63 repeats in Quantum ESPRESSO, with other potentials, PBEsol's 1/ε differed by a median 3%. Soft crystals differed more: KTaO₃'s permittivity was about 330 here and 2,500 there, and BaO's 109 and 75.", "The learned potential slightly favours polar forms. Of the first 135 cells that were searched again from another seed, two ended lower, by 1 and 4 meV per formula unit. "], "doubts": ["Some of these results are doubtful; see the notes after them."], "static_permittivity_normal_to_the_film": {"r²SCAN+rVV10": 17.3, "PBEsol": 19.7, "LDA": 18.6}, "static_permittivity_along_a_b_c": {"r²SCAN+rVV10": [22.9, 22.9, 17.3], "PBEsol": [24.7, 26.0, 19.7], "LDA": [23.2, 24.3, 18.6]}, "mean_static_permittivity": {"r²SCAN+rVV10": 21.1, "PBEsol": 23.5, "LDA": 22.0}, "optical_permittivity_along_a_b_c": {"PBEsol on the r²SCAN+rVV10 structure": [5.22, 5.22, 5.12], "PBEsol": [5.24, 5.27, 5.18], "LDA": [4.99, 5.01, 4.93]}, "normal to the film": {"static_permittivity's_numerical_range": {"r²SCAN+rVV10": [17.1, 17.6], "PBEsol": [19.4, 20.1], "LDA": [18.3, 18.9]}, "permittivity_between_fields_of_±1_MV_per_cm": {"r²SCAN+rVV10": 17.4, "PBEsol": 19.7, "LDA": 18.6}, "polarisation_gained_in_each_field_uC_per_cm2": {"r²SCAN+rVV10": [1.45, 1.45], "PBEsol": [1.66, 1.66], "LDA": [1.55, 1.55]}, "energy_stored_in_each_field_J_per_cm3": {"r²SCAN+rVV10": [0.73, 0.73], "PBEsol": [0.83, 0.83], "LDA": [0.78, 0.78]}}, "soft_mode_along_a_b_c_per_cm": {"r²SCAN+rVV10": [124, 124, 126], "PBEsol": [122, 117, 117], "LDA": [127, 123, 123]}, "its_share_of_the_ions'_permittivity": {"r²SCAN+rVV10": [0.39, 0.39, 0.41], "PBEsol": [0.35, 0.39, 0.43], "LDA": [0.36, 0.38, 0.42]}, "the_cell's_lowest_and_highest_optical_vibration_per_cm": {"PBEsol": [-14, 702]}, "gap_eV": {"r²SCAN+rVV10": 1.25, "PBEsol": 0.81, "LDA": 1.03, "HSE06": 2.25, "dielectric-dependent hybrid": 2.43}, "dielectric-dependent_hybrid's_share_of_exact_exchange": 0.193, "space_group": {"r²SCAN+rVV10": "P4/mmm", "PBEsol": "Fmmm", "LDA": "Fmmm"}, "a_b_c_A": {"r²SCAN+rVV10": [4.203, 4.203, 4.074], "PBEsol": [4.205, 4.205, 4.069], "LDA": [4.167, 4.167, 4.033]}, "angles_deg": {"r²SCAN+rVV10": [90.0, 90.0, 90.0], "PBEsol": [90.0, 90.0, 90.0], "LDA": [90.0, 90.0, 90.0]}, "volume_per_formula_unit_A3": {"r²SCAN+rVV10": 71.98, "PBEsol": 71.94, "LDA": 70.02}, "mean_polar_shift_of_Sn_along_a_b_c_A": {"r²SCAN+rVV10": [0.0, 0.0, 0.0], "PBEsol": [0.0, 0.0, 0.0], "LDA": [0.0, 0.0, 0.0]}, "mean_angle_at_the_anions_that_join_octahedra_deg": {"r²SCAN+rVV10": 180.0, "PBEsol": 173.2, "LDA": 173.7}, "saddles_that_it_left": {"PBEsol": ["P4/mmm, with a vibration of 80i per cm, for a gain of 6.04 meV per formula unit"]}, "as_a_film": {"normal_along_a_b_c": [0.0, 0.0, 1.0], "mean_stress_in_the_plane_GPa": {"r²SCAN+rVV10": 6.1, "PBEsol": 5.3, "LDA": 5.9}, "energy_over_the_stress-free_cell_meV_per_formula_unit": {"r²SCAN+rVV10": 54.5, "PBEsol": 47.2, "LDA": 51.5}}, "what_explains_them_in_r²SCAN+rVV10": {"by_element": {"Ba": {"mean_bond_A": 2.941, "shortest_bond_A": 2.927, "coordination": 12.0, "largest_shift_A": 0.0, "mean_PBEsol_born_charge_along_a_b_c_e": [2.75, 2.75, 2.77]}, "Sn": {"mean_bond_A": 2.077, "shortest_bond_A": 2.037, "coordination": 6.0, "largest_shift_A": 0.0, "mean_PBEsol_born_charge_along_a_b_c_e": [4.5, 4.5, 4.42]}, "O": {"largest_shift_A": 0.0, "mean_PBEsol_born_charge_along_a_b_c_e": [-2.42, -2.42, -2.4]}}, "framework's_bonds": {"ideal": 24, "lost": 0, "new": 0}, "valence_edge": {"over_the_mean_potential_at_the_oxygen_cores_eV": 121.93, "elements'_shares": {"O": 0.99}}, "conduction_edge": {"over_the_mean_potential_at_the_oxygen_cores_eV": 123.18, "elements'_shares": {"Sn": 0.71, "O": 0.29}}}, "changes": {"from": "perovskite BaSnO₃, as a (001) film at 0% biaxial strain", "1000 over the static permittivity normal to the film": {"r²SCAN+rVV10": 3.2, "PBEsol": 4.6, "LDA": 5.0, "methods_agree_on_the_sign": "yes"}, "1000 over the mean static permittivity": {"r²SCAN+rVV10": -7.2, "PBEsol": -3.9, "LDA": -3.6, "methods_agree_on_the_sign": "yes"}, "the permittivity between fields of ±1 MV/cm normal to the film": {"r²SCAN+rVV10": -0.9, "PBEsol": -1.9, "LDA": -1.9, "methods_agree_on_the_sign": "yes"}, "the gap, in eV": {"r²SCAN+rVV10": -0.37, "PBEsol": -0.15, "LDA": -0.18, "HSE06": -0.38, "dielectric-dependent hybrid": -0.47, "methods_agree_on_the_sign": "yes"}}, "second_code": {"method": "PBEsol in Quantum ESPRESSO 7.5, with PseudoDojo's norm-conserving potentials at 100 Ry, on VASP's PBEsol structure and k-points. It has its own optical permittivity, Born charges and forces, with the ions free only along VASP's responses to fields. A negative inverse means that this structure is unstable there.", "1000_over_each_principal_static_permittivity": {"VASP": [38.4, 40.6, 50.8], "Quantum ESPRESSO": [39.7, 42.0, 52.3]}, "mean_optical_permittivity": {"VASP": 5.23, "Quantum ESPRESSO": 5.26}, "its_pressure_less_VASP's_GPa": 1.0}, "r²SCAN+rVV10_structure": {"cell_A": [[4.203, 4.203, 0.0], [4.203, -4.203, 0.0], [0.0, 0.0, -8.148]], "fractional_positions": {"Ba": "0.0000 0.0000 0.5000; 0.0000 0.0000 0.0000; 0.5000 0.5000 0.5000; 0.5000 0.5000 0.0000", "Sn": "0.0000 0.5000 0.7500; 0.0000 0.5000 0.2500; 0.5000 0.0000 0.7500; 0.5000 0.0000 0.2500", "O": "0.0000 0.5000 0.5000; 0.0000 0.5000 0.0000; 0.2500 0.2500 0.7500; 0.5000 0.0000 0.5000; 0.2500 0.2500 0.2500; 0.5000 0.0000 0.0000; 0.2500 0.7500 0.7500; 0.2500 0.7500 0.2500; 0.7500 0.2500 0.7500; 0.7500 0.7500 0.7500; 0.7500 0.2500 0.2500; 0.7500 0.7500 0.2500"}}, "notes_on_the_results": {"doubts": ["In PBEsol and the LDA a vibration is so flat that the space group, and the directions of any tilts or polarisation, aren't settled.", "In PBEsol the gap is under 1 eV, where a functional's error in it weighs heavily on the permittivity."]}, "run_times": ["a search with the learned potential PET-MAD, 2 runs (20 atoms): 43 to 73 s each on 16 vCPUs (AMD EPYC).", "PBEsol permittivity and Born charges by perturbation theory in Quantum ESPRESSO (20 atoms): 1,349 s on 16 vCPUs (AMD EPYC).", "PBEsol forces on displaced atoms in Quantum ESPRESSO, 3 runs (20 atoms): 289 to 296 s each on 16 vCPUs (AMD EPYC)."]}